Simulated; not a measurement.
{"formula": "NaLiHfF6", "space_group": "P-31c", "property": "Bader charges", "method": {"name": "r²SCAN, with Bader's analysis of the density", "program": "our DFT code", "known_error": "In our tests on over 100 crystals, our DFT code's and VASP's mean charges of an element differed by 0.01 e in the median, and by about 0.3 e at most, in perchlorates, where our DFT code's match a calculation with all the electrons."}, "notes": ["A Bader charge is not an oxidation state: in a salt it's usually smaller, and in an alloy it also counts how the atoms share the space.", "Our own script averages the atoms' charges, and gives any maximum of the density on a bond between two like atoms of a non-metal or metalloid to those atoms.", "The values leave out spin–orbit coupling.", "The remaining notes are on the crystal's structure and ground state.", "The gap of a halide in r²SCAN is typically 25 to 35% too narrow, by our tests."], "structure": {"cell": {"a": 5.277, "c": 9.736}, "sites": [["Na", "2b", 0, 0, 0], ["Li", "2c", "1/3", "2/3", 0.25], ["Hf", "2d", "2/3", "1/3", 0.25], ["F", "12i", 0.0035, 0.3597, 0.6383]], "relaxed_in": "r²SCAN", "starting_structure": "a calculated one from the Alexandria database"}, "values": {"mean_charges_e": {"Na": 0.92, "Li": 0.92, "Hf": 2.9, "F": -0.79}, "mean_basin_volumes_Å3": {"Na": 8.4, "Li": 2.9, "Hf": 9.8, "F": 16.1}}, "ground_state": {"method": "r²SCAN", "program": "our DFT code", "energy_above_hull_meV_per_atom": 35, "magnetic_order": "none"}, "run_times": {"this_property": ["Our DFT code, r²SCAN single point with Bader charges (18 atoms, 196 k-points): 21 s on 4 vCPUs (Intel Xeon)."]}}